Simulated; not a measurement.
{"material": "amorphous Hf₀.₈Si₀.₂O₂ on Ge", "family": "amorphous insulators on silicon, germanium and other cubic channels", "design": {"channel": "Ge", "host": "Hf", "guest": "Si", "share": 0.2, "nitrogen": 0}, "what": "one periodic stack of amorphous Hf₀.₈Si₀.₂O₂ and Ge(001), with two interfaces", "formula": "Hf32Ge88O96Si8", "method": "A stack is periodic, with two abrupt interfaces on Ge(001), and has no native oxide, interlayer, hydrogen or fixed charge. The insulator has just enough extra anions to take the electrons of the faces' cut bonds. The insulator was melted and quenched between the faces by the learned potential PET-MAD, with every mass set to 25 u, under restraints that keep the channel whole, its back bonds free of anions, the anions apart and the film unpolarised. Then r²SCAN relaxed it for up to about eight steps at one k-point, with the channel's inner planes held, and lined up the two sides by the potentials at their atoms. The insulator's edges are medians over 6 cells of the glass alone, which PET-MAD quenched and r²SCAN relaxed. They are from PBE0 with 1/ε∞ of exact exchange, in one snapshot of PET-MAD's zero-point and 300 K vibrations. The channel's edges are HSE06's at r²SCAN's lattice, with the valence edge raised as spin–orbit coupling raises r²SCAN's. The code is our DFT code, but for the channel's lattice and spin–orbit shift and the glass's ε∞, which are VASP's.", "check_against_measurements": {"summary": "This method failed its check, against internal photoemission from one group on 12 channels and photoemission from seven groups on silicon. Between channels, a change in the insulator's conduction edge over the channel's valence edge was 0.68 eV off (root mean square), where 0.5 was allowed and predicting no change gives 0.70. A change of insulator was 0.69 eV off for electrons, against 0.64, and 0.87 for holes, against 0.92. Without silica, both were about twice as far off as predicting no change. Against internal photoemission, the conduction edges of insulators other than silica lay 0.5 eV too low on silicon, on average, and 0.5 eV too high on germanium. Barriers for holes were 0.7 eV too high on average, and Al₂O₃'s and HfO₂'s on silicon 0.9 to 2.3 eV too high. Nine of the alloy channels weren't compared, SiGe among them. The channel's gap, which the barrier for electrons subtracts, is unchecked, as are the density, the permittivity and the bonds.", "properties": {}}, "caveats": ["The potential feels no long-range field, and it sets where the ions near the interface end up, and so the interface's dipole. Melting eight pairs again in r²SCAN moved their mean barriers by up to 0.7 eV, and the standard errors leave that out.", "A stack has a gap if r²SCAN gives it over 0.3 eV at its one k-point. The others are averaged in, and the mean is unsound if they are the majority.", "By our own rule, a cell is partly crystallised if its cations' strongest Bragg peak is over half a perfect crystal's. Glassy ones have 0.15 to 0.4 of it, and some lie between.", "The hybrid's gaps of these glasses can miss those of real films by about 2 eV either way. Silica's is 9.9 eV against a measured 8.9 (Afanas'ev and Stesmans, 2000)."], "against_photoemission": "This very pair wasn't compared. In the check's HfO₂ on Ge, the insulator's conduction edge over the channel's valence edge is 0.52 eV above one group's measured value, and the barrier for holes is within 0.1 eV of what follows from that group's gap of the insulator. This design may miss by another amount.", "this_stack": {"electron_barrier_ev": 2.604, "hole_barrier_ev": 3.375, "r2scan_gap_at_one_k_point_ev": 0.885}, "mean_of_all_stacks": {"electron_barrier_ev": 2.839, "hole_barrier_ev": 3.141, "percent_with_a_gap": 90.0}, "partly_crystallised": false, "strongest_bragg_peak_of_the_cations": 0.217, "mean_atom_of_the_channel_faces": {"bonds_to_insulator_anions": 2.062, "bonds_to_insulator_cations": 0.0, "bonds_along_the_face": 0.0, "share_with_under_four_bonds": 0.0}, "largest_force_left_ev_angstrom": 0.048, "quench_ps": 13.8, "structure_from_learned_potential": {"lattice_angstrom": [[11.361, 0.0, 0.0], [0.0, 11.361, 0.0], [0.0, 0.0, 30.819]], "sites_fractional": [["Ge", 0.9978, 0.0177, 0.4631], ["Ge", 0.2321, 0.2035, 0.4615], ["Ge", 0.0135, 0.5097, 0.4579], ["Ge", 0.2349, 0.7272, 0.4627], ["Ge", 0.5168, 0.0084, 0.462], ["Ge", 0.7132, 0.2325, 0.4688], ["Ge", 0.5173, 0.5127, 0.4636], ["Ge", 0.7216, 0.7354, 0.4655], ["Ge", 0.1301, 0.3624, 0.418], ["Ge", 0.3755, 0.111, 0.4137], ["Ge", 0.1156, 0.8728, 0.4195], ["Ge", 0.38, 0.6244, 0.4167], ["Ge", 0.6169, 0.3669, 0.4169], ["Ge", 0.8617, 0.1313, 0.4185], ["Ge", 0.6268, 0.8745, 0.4152], ["Ge", 0.8682, 0.6288, 0.4177], ["Ge", 0.9958, 0.2482, 0.371], ["Ge", 0.2447, 0.9904, 0.3698], ["Ge", 0.996, 0.7489, 0.3705], ["Ge", 0.2503, 0.4966, 0.3714], ["Ge", 0.4936, 0.2466, 0.3694], ["Ge", 0.751, 0.0004, 0.3699], ["Ge", 0.5, 0.7518, 0.3696], ["Ge", 0.747, 0.4964, 0.3713], ["Ge", 0.125, 0.125, 0.3226], ["Ge", 0.375, 0.375, 0.3226], ["Ge", 0.125, 0.625, 0.3226], ["Ge", 0.375, 0.875, 0.3226], ["Ge", 0.625, 0.125, 0.3226], ["Ge", 0.875, 0.375, 0.3226], ["Ge", 0.625, 0.625, 0.3226], ["Ge", 0.875, 0.875, 0.3226], ["Ge", 0.0, 0.0, 0.2765], ["Ge", 0.25, 0.25, 0.2765], ["Ge", 0.0, 0.5, 0.2765], ["Ge", 0.25, 0.75, 0.2765], ["Ge", 0.5, 0.0, 0.2765], ["Ge", 0.75, 0.25, 0.2765], ["Ge", 0.5, 0.5, 0.2765], ["Ge", 0.75, 0.75, 0.2765], ["Ge", 0.125, 0.375, 0.2304], ["Ge", 0.375, 0.125, 0.2304], ["Ge", 0.125, 0.875, 0.2304], ["Ge", 0.375, 0.625, 0.2304], ["Ge", 0.625, 0.375, 0.2304], ["Ge", 0.875, 0.125, 0.2304], ["Ge", 0.625, 0.875, 0.2304], ["Ge", 0.875, 0.625, 0.2304], ["Ge", 0.0, 0.25, 0.1843], ["Ge", 0.25, 0.0, 0.1843], ["Ge", 0.0, 0.75, 0.1843], ["Ge", 0.25, 0.5, 0.1843], ["Ge", 0.5, 0.25, 0.1843], ["Ge", 0.75, 0.0, 0.1843], ["Ge", 0.5, 0.75, 0.1843], ["Ge", 0.75, 0.5, 0.1843], ["Ge", 0.125, 0.125, 0.1382], ["Ge", 0.375, 0.375, 0.1382], ["Ge", 0.125, 0.625, 0.1382], ["Ge", 0.375, 0.875, 0.1382], ["Ge", 0.625, 0.125, 0.1382], ["Ge", 0.875, 0.375, 0.1382], ["Ge", 0.625, 0.625, 0.1382], ["Ge", 0.875, 0.875, 0.1382], ["Ge", 0.9988, 0.0029, 0.0923], ["Ge", 0.2506, 0.2513, 0.0913], ["Ge", 0.9967, 0.5045, 0.0903], ["Ge", 0.2491, 0.7513, 0.0906], ["Ge", 0.502, 1.0, 0.0913], ["Ge", 0.7508, 0.2491, 0.0894], ["Ge", 0.4987, 0.498, 0.0934], ["Ge", 0.7559, 0.7501, 0.0917], ["Ge", 0.1208, 0.3777, 0.0456], ["Ge", 0.3826, 0.1295, 0.0461], ["Ge", 0.1215, 0.879, 0.0461], ["Ge", 0.379, 0.6249, 0.047], ["Ge", 0.6129, 0.3687, 0.0462], ["Ge", 0.8849, 0.1279, 0.0426], ["Ge", 0.6333, 0.8772, 0.047], ["Ge", 0.8824, 0.6347, 0.0417], ["Ge", 0.0374, 0.2294, 0.9956], ["Ge", 0.2416, 0.0162, 0.0031], ["Ge", 0.9928, 0.7835, 0.9921], ["Ge", 0.2601, 0.4922, 0.0012], ["Ge", 0.4707, 0.2695, 0.9902], ["Ge", 0.7745, 0.9822, 0.9995], ["Ge", 0.5303, 0.7285, 0.0043], ["Ge", 0.7267, 0.5163, 0.008], ["O", 0.6546, 0.4759, 0.7983], ["O", 0.8846, 0.4188, 0.6003], ["O", 0.1681, 0.5159, 0.7421], ["O", 0.4791, 0.5809, 0.8946], ["Hf", 0.9089, 0.1934, 0.7392], ["Hf", 0.5534, 0.0452, 0.8094], ["Hf", 0.5085, 0.7521, 0.8942], ["Hf", 0.8106, 0.4723, 0.5474], ["O", 0.3442, 0.6569, 0.8034], ["O", 0.4494, 0.4597, 0.6069], ["O", 0.221, 0.2786, 0.6781], ["Hf", 0.4938, 0.5362, 0.827], ["O", 0.8977, 0.0708, 0.786], ["O", 0.7586, 0.3291, 0.5105], ["O", 0.99, 0.903, 0.7382], ["O", 0.1249, 0.0902, 0.6437], ["Hf", 0.7363, 0.7537, 0.8216], ["Hf", 0.4644, 0.0936, 0.7155], ["O", 0.2898, 0.0137, 0.7155], ["O", 0.6847, 0.8148, 0.8884], ["O", 0.8751, 0.8783, 0.9754], ["O", 0.0225, 0.4783, 0.6697], ["O", 0.945, 0.979, 0.6026], ["O", 0.6734, 0.0673, 0.6251], ["O", 0.4824, 0.789, 0.9554], ["Si", 0.9513, 0.5852, 0.6929], ["O", 0.7961, 0.4347, 0.9682], ["O", 0.353, 0.8225, 0.8748], ["O", 0.9952, 0.282, 0.9448], ["O", 0.5154, 0.2629, 0.7003], ["Hf", 0.5819, 0.2417, 0.898], ["O", 0.4581, 0.4633, 0.5151], ["O", 0.6181, 0.6727, 0.6424], ["O", 0.7154, 0.7558, 0.7577], ["O", 0.9375, 0.5513, 0.9077], ["O", 0.0343, 0.6847, 0.7124], ["O", 0.8579, 0.6404, 0.6595], ["O", 0.9279, 0.9813, 0.5113], ["O", 0.3391, 0.1639, 0.7659], ["O", 0.2487, 0.7441, 0.522], ["O", 0.0573, 0.7948, 0.5779], ["O", 0.1558, 0.1338, 0.9779], ["Hf", 0.3056, 0.121, 0.9074], ["O", 0.1328, 0.8574, 0.6688], ["O", 0.4617, 0.1584, 0.9444], ["O", 0.0834, 0.3147, 0.6121], ["O", 0.4238, 0.1306, 0.6513], ["Hf", 0.0102, 0.9561, 0.8211], ["O", 0.0829, 0.7863, 0.9454], ["O", 0.3781, 0.6969, 0.6832], ["O", 0.2133, 0.804, 0.7422], ["O", 0.7704, 0.8414, 0.6008], ["O", 0.613, 0.1173, 0.4872], ["Si", 0.1037, 0.2246, 0.6519], ["O", 0.6314, 0.6221, 0.9832], ["O", 0.629, 0.0841, 0.8696], ["O", 0.2596, 0.543, 0.9469], ["Hf", 0.8088, 0.975, 0.6437], ["O", 0.9208, 0.9907, 0.8747], ["O", 0.9086, 0.4112, 0.8459], ["O", 0.6026, 0.5291, 0.7099], ["O", 0.2121, 0.3441, 0.794], ["O", 0.4098, 0.1274, 0.8547], ["Hf", 0.8766, 0.3808, 0.9169], ["O", 0.6119, 0.033, 0.7458], ["O", 0.5075, 0.3617, 0.8602], ["O", 0.8552, 0.5521, 0.7322], ["Si", 0.4966, 0.5201, 0.5613], ["Hf", 0.4743, 0.5666, 0.6656], ["Hf", 0.3727, 0.4376, 0.9148], ["O", 0.9676, 0.4962, 0.5131], ["Hf", 0.5163, 0.0063, 0.6182], ["O", 0.8336, 0.0672, 0.7026], ["O", 0.971, 0.742, 0.5037], ["O", 0.3128, 0.2033, 0.5102], ["Hf", 0.3166, 0.8544, 0.6798], ["O", 0.6308, 0.6116, 0.4821], ["O", 0.3765, 0.4413, 0.6864], ["Si", 0.3054, 0.1365, 0.5571], ["O", 0.0864, 0.5412, 0.5898], ["O", 0.3114, 0.244, 0.5913], ["O", 0.439, 0.9037, 0.495], ["O", 0.4797, 0.9336, 0.6781], ["O", 0.9752, 0.3561, 0.7627], ["O", 0.5444, 0.8587, 0.5829], ["O", 0.7661, 0.8544, 0.6899], ["O", 0.1072, 0.1622, 0.7479], ["Hf", 0.1928, 0.8641, 0.9043], ["Hf", 0.7555, 0.977, 0.891], ["O", 0.1343, 0.8238, 0.8431], ["O", 0.5387, 0.2216, 0.7907], ["Hf", 0.5814, 0.3616, 0.7484], ["Hf", 0.3707, 0.2859, 0.8195], ["Hf", 0.2888, 0.8298, 0.8047], ["O", 0.6982, 0.9357, 0.8147], ["O", 0.3271, 0.4677, 0.8501], ["Hf", 0.0817, 0.6526, 0.5394], ["O", 0.7265, 0.8058, 0.5168], ["Hf", 0.3903, 0.8397, 0.5521], ["Hf", 0.1337, 0.351, 0.7337], ["O", 0.5277, 0.3661, 0.9442], ["O", 0.8262, 0.6447, 0.5625], ["Si", 0.2219, 0.0822, 0.7557], ["O", 0.1982, 0.0413, 0.5599], ["O", 0.1051, 0.1251, 0.4772], ["O", 0.4192, 0.0463, 0.5643], ["O", 0.2861, 0.288, 0.894], ["Hf", 0.7979, 0.9336, 0.7508], ["O", 0.5683, 0.697, 0.8313], ["O", 0.1857, 0.9924, 0.7941], ["O", 0.2907, 0.9639, 0.9511], ["Hf", 0.1213, 0.9475, 0.6067], ["Hf", 0.3804, 0.3037, 0.6465], ["Si", 0.9528, 0.5497, 0.8564], ["O", 0.891, 0.839, 0.8063], ["Hf", 0.8299, 0.4467, 0.7854], ["Hf", 0.7219, 0.6754, 0.697], ["O", 0.9992, 0.2536, 0.6863], ["Hf", 0.8937, 0.8446, 0.5494], ["O", 0.1442, 0.596, 0.4757], ["O", 0.7457, 0.2807, 0.8979], ["O", 0.4696, 0.6632, 0.5624], ["Si", 0.0184, 0.4413, 0.6167], ["O", 0.7591, 0.3038, 0.7522], ["O", 0.64, 0.5206, 0.5669], ["O", 0.306, 0.8727, 0.6125], ["Hf", 0.2166, 0.5292, 0.8024], ["O", 0.7205, 0.0382, 0.9502], ["O", 0.8473, 0.6115, 0.8274], ["O", 0.171, 0.0268, 0.8838], ["O", 0.4342, 0.4241, 0.7788], ["O", 0.3371, 0.358, 0.9824], ["O", 0.4289, 0.9281, 0.7957], ["Hf", 0.6633, 0.7136, 0.5789], ["O", 0.0788, 0.5769, 0.8359], ["Si", 0.0839, 0.8158, 0.717]]}, "structure_after_r2scan": {"lattice_angstrom": [[11.361, 0.0, 0.0], [0.0, 11.361, 0.0], [0.0, 0.0, 30.819]], "sites_fractional": [["Ge", 0.9975, 0.0187, 0.4611], ["Ge", 0.228, 0.2066, 0.4594], ["Ge", 0.0116, 0.5121, 0.4556], ["Ge", 0.2321, 0.728, 0.4602], ["Ge", 0.5145, 0.0124, 0.4591], ["Ge", 0.7125, 0.2348, 0.4658], ["Ge", 0.5159, 0.5149, 0.4601], ["Ge", 0.7199, 0.7367, 0.4626], ["Ge", 0.1278, 0.3655, 0.4172], ["Ge", 0.3723, 0.115, 0.4126], ["Ge", 0.1148, 0.8738, 0.419], ["Ge", 0.3785, 0.6277, 0.4155], ["Ge", 0.6158, 0.3685, 0.4151], ["Ge", 0.8618, 0.131, 0.4175], ["Ge", 0.625, 0.877, 0.4138], ["Ge", 0.8683, 0.6312, 0.4168], ["Ge", 0.9959, 0.2482, 0.3699], ["Ge", 0.2444, 0.9906, 0.3689], ["Ge", 0.9969, 0.7497, 0.3694], ["Ge", 0.2497, 0.4978, 0.3703], ["Ge", 0.4936, 0.247, 0.3679], ["Ge", 0.751, 0.0009, 0.3686], ["Ge", 0.5, 0.7525, 0.3682], ["Ge", 0.7476, 0.4975, 0.3702], ["Ge", 0.125, 0.125, 0.3226], ["Ge", 0.375, 0.375, 0.3226], ["Ge", 0.125, 0.625, 0.3226], ["Ge", 0.375, 0.875, 0.3226], ["Ge", 0.625, 0.125, 0.3226], ["Ge", 0.875, 0.375, 0.3226], ["Ge", 0.625, 0.625, 0.3226], ["Ge", 0.875, 0.875, 0.3226], ["Ge", 0.0, 0.0, 0.2765], ["Ge", 0.25, 0.25, 0.2765], ["Ge", 0.0, 0.5, 0.2765], ["Ge", 0.25, 0.75, 0.2765], ["Ge", 0.5, 0.0, 0.2765], ["Ge", 0.75, 0.25, 0.2765], ["Ge", 0.5, 0.5, 0.2765], ["Ge", 0.75, 0.75, 0.2765], ["Ge", 0.125, 0.375, 0.2304], ["Ge", 0.375, 0.125, 0.2304], ["Ge", 0.125, 0.875, 0.2304], ["Ge", 0.375, 0.625, 0.2304], ["Ge", 0.625, 0.375, 0.2304], ["Ge", 0.875, 0.125, 0.2304], ["Ge", 0.625, 0.875, 0.2304], ["Ge", 0.875, 0.625, 0.2304], ["Ge", 0.0, 0.25, 0.1843], ["Ge", 0.25, 0.0, 0.1843], ["Ge", 0.0, 0.75, 0.1843], ["Ge", 0.25, 0.5, 0.1843], ["Ge", 0.5, 0.25, 0.1843], ["Ge", 0.75, 0.0, 0.1843], ["Ge", 0.5, 0.75, 0.1843], ["Ge", 0.75, 0.5, 0.1843], ["Ge", 0.125, 0.125, 0.1382], ["Ge", 0.375, 0.375, 0.1382], ["Ge", 0.125, 0.625, 0.1382], ["Ge", 0.375, 0.875, 0.1382], ["Ge", 0.625, 0.125, 0.1382], ["Ge", 0.875, 0.375, 0.1382], ["Ge", 0.625, 0.625, 0.1382], ["Ge", 0.875, 0.875, 0.1382], ["Ge", 0.9997, 0.0019, 0.0919], ["Ge", 0.2526, 0.2494, 0.0912], ["Ge", 0.9981, 0.5022, 0.091], ["Ge", 0.252, 0.7493, 0.0913], ["Ge", 0.503, 0.9995, 0.0912], ["Ge", 0.7522, 0.2479, 0.0894], ["Ge", 0.5002, 0.4959, 0.0931], ["Ge", 0.7571, 0.7503, 0.0914], ["Ge", 0.1224, 0.3758, 0.0456], ["Ge", 0.3856, 0.1297, 0.0447], ["Ge", 0.127, 0.8786, 0.0465], ["Ge", 0.3819, 0.6244, 0.0463], ["Ge", 0.617, 0.369, 0.0451], ["Ge", 0.8855, 0.1263, 0.0409], ["Ge", 0.6343, 0.8775, 0.0456], ["Ge", 0.8863, 0.6333, 0.0421], ["Ge", 0.0409, 0.2286, 0.9951], ["Ge", 0.2442, 0.0156, 0.0029], ["Ge", 0.9988, 0.7826, 0.9937], ["Ge", 0.2628, 0.4889, 0.0025], ["Ge", 0.4742, 0.2719, 0.9901], ["Ge", 0.7776, 0.979, 0.9976], ["Ge", 0.5338, 0.7266, 0.0035], ["Ge", 0.7312, 0.5182, 0.0084], ["O", 0.6465, 0.4799, 0.7956], ["O", 0.8774, 0.4233, 0.5985], ["O", 0.1589, 0.514, 0.7415], ["O", 0.4718, 0.581, 0.8933], ["Hf", 0.8987, 0.1921, 0.7367], ["Hf", 0.5432, 0.0495, 0.8097], ["Hf", 0.5025, 0.7521, 0.8927], ["Hf", 0.8073, 0.4748, 0.5446], ["O", 0.3349, 0.6541, 0.8026], ["O", 0.4447, 0.4591, 0.6023], ["O", 0.213, 0.2757, 0.677], ["Hf", 0.4847, 0.5362, 0.8259], ["O", 0.8805, 0.0675, 0.7818], ["O", 0.7564, 0.3314, 0.5077], ["O", 0.0119, 0.9128, 0.7393], ["O", 0.118, 0.0925, 0.639], ["Hf", 0.7223, 0.7522, 0.8169], ["Hf", 0.4551, 0.0994, 0.7138], ["O", 0.2833, 0.0176, 0.7127], ["O", 0.6776, 0.8132, 0.8851], ["O", 0.878, 0.8712, 0.9776], ["O", 0.014, 0.4823, 0.6685], ["O", 0.9419, 0.9764, 0.6004], ["O", 0.671, 0.0671, 0.622], ["O", 0.4835, 0.7845, 0.9542], ["Si", 0.9452, 0.5902, 0.6925], ["O", 0.7993, 0.4336, 0.9686], ["O", 0.3456, 0.8226, 0.8739], ["O", 0.9964, 0.2812, 0.9444], ["O", 0.4986, 0.2707, 0.6993], ["Hf", 0.5798, 0.2447, 0.8972], ["O", 0.4541, 0.4654, 0.511], ["O", 0.6141, 0.6722, 0.6392], ["O", 0.6844, 0.7568, 0.7539], ["O", 0.934, 0.5513, 0.9064], ["O", 0.0279, 0.6905, 0.712], ["O", 0.8525, 0.6445, 0.6587], ["O", 0.926, 0.9811, 0.509], ["O", 0.3298, 0.1646, 0.7649], ["O", 0.2463, 0.7475, 0.519], ["O", 0.0548, 0.7956, 0.5749], ["O", 0.161, 0.1352, 0.9773], ["Hf", 0.3054, 0.1208, 0.9088], ["O", 0.1324, 0.8561, 0.6664], ["O", 0.4659, 0.1593, 0.9446], ["O", 0.0757, 0.3194, 0.6111], ["O", 0.4229, 0.1354, 0.6487], ["Hf", 0.9998, 0.9427, 0.8098], ["O", 0.0839, 0.7864, 0.9456], ["O", 0.3835, 0.7009, 0.6796], ["O", 0.2209, 0.8006, 0.7391], ["O", 0.7643, 0.8426, 0.5979], ["O", 0.6115, 0.1204, 0.4839], ["Si", 0.0962, 0.2257, 0.6497], ["O", 0.6348, 0.6206, 0.9824], ["O", 0.6291, 0.0902, 0.8672], ["O", 0.2569, 0.54, 0.9482], ["Hf", 0.8052, 0.9736, 0.6407], ["O", 0.9141, 0.9708, 0.8662], ["O", 0.8986, 0.4125, 0.8443], ["O", 0.5945, 0.5242, 0.7059], ["O", 0.2038, 0.3431, 0.7935], ["O", 0.4081, 0.1274, 0.8544], ["Hf", 0.877, 0.3809, 0.9172], ["O", 0.6043, 0.0351, 0.7444], ["O", 0.5039, 0.3614, 0.8583], ["O", 0.8492, 0.5561, 0.7317], ["Si", 0.4923, 0.5218, 0.5573], ["Hf", 0.4687, 0.5649, 0.6613], ["Hf", 0.3689, 0.4377, 0.9149], ["O", 0.9644, 0.4973, 0.5106], ["Hf", 0.5131, 0.0085, 0.6163], ["O", 0.8229, 0.0677, 0.6994], ["O", 0.968, 0.7416, 0.5013], ["O", 0.3097, 0.2022, 0.5079], ["Hf", 0.3174, 0.8555, 0.6779], ["O", 0.6323, 0.6103, 0.4781], ["O", 0.3593, 0.4482, 0.6805], ["Si", 0.3004, 0.1352, 0.5546], ["O", 0.0797, 0.5443, 0.5882], ["O", 0.2977, 0.2412, 0.5895], ["O", 0.4366, 0.9093, 0.4928], ["O", 0.4769, 0.9395, 0.6769], ["O", 0.9659, 0.3542, 0.7608], ["O", 0.5387, 0.8609, 0.5804], ["O", 0.7615, 0.8541, 0.6877], ["O", 0.0981, 0.1604, 0.7476], ["Hf", 0.1849, 0.8673, 0.9021], ["Hf", 0.7516, 0.9734, 0.8858], ["O", 0.1273, 0.8242, 0.8405], ["O", 0.5295, 0.2217, 0.7878], ["Hf", 0.5737, 0.3654, 0.7467], ["Hf", 0.3633, 0.2862, 0.8191], ["Hf", 0.2851, 0.8291, 0.8038], ["O", 0.6847, 0.9345, 0.8135], ["O", 0.3198, 0.4649, 0.8496], ["Hf", 0.0793, 0.6534, 0.5369], ["O", 0.7223, 0.8079, 0.5138], ["Hf", 0.3845, 0.8472, 0.5495], ["Hf", 0.1257, 0.3489, 0.733], ["O", 0.5249, 0.3693, 0.9432], ["O", 0.8218, 0.6474, 0.5593], ["Si", 0.2143, 0.081, 0.7539], ["O", 0.1989, 0.0326, 0.5559], ["O", 0.1001, 0.1304, 0.4748], ["O", 0.4176, 0.0509, 0.5624], ["O", 0.2851, 0.2869, 0.8941], ["Hf", 0.7676, 0.9405, 0.7475], ["O", 0.5563, 0.6969, 0.8296], ["O", 0.1841, 0.9896, 0.7924], ["O", 0.2905, 0.9621, 0.9507], ["Hf", 0.119, 0.9455, 0.6047], ["Hf", 0.3692, 0.3059, 0.6436], ["Si", 0.9423, 0.5508, 0.855], ["O", 0.872, 0.8335, 0.7935], ["Hf", 0.8228, 0.4465, 0.7836], ["Hf", 0.7121, 0.6759, 0.6945], ["O", 0.9918, 0.2513, 0.6845], ["Hf", 0.89, 0.8448, 0.547], ["O", 0.1427, 0.5969, 0.4733], ["O", 0.7429, 0.2838, 0.8989], ["O", 0.4655, 0.665, 0.5586], ["Si", 0.0105, 0.4461, 0.6157], ["O", 0.7498, 0.3053, 0.7502], ["O", 0.6357, 0.5224, 0.563], ["O", 0.3049, 0.8772, 0.6111], ["Hf", 0.2082, 0.5268, 0.8017], ["O", 0.7289, 0.0281, 0.9466], ["O", 0.8365, 0.6144, 0.8269], ["O", 0.1729, 0.0312, 0.884], ["O", 0.4248, 0.4243, 0.7775], ["O", 0.3379, 0.3556, 0.9829], ["O", 0.4234, 0.9292, 0.7949], ["Hf", 0.6571, 0.7153, 0.5756], ["O", 0.0672, 0.5762, 0.833], ["Si", 0.09, 0.8166, 0.7155]]}, "definitions": "The barrier for holes is the channel's valence edge less the insulator's, and that for electrons is the insulator's conduction edge less the channel's. By our own rule, the glass's valence edge passes over one filled level for every 20 anions, which in oxides usually puts it 0.2 to 0.7 eV under the highest, and with nitrogen can put it further. Its conduction edge passes over up to as many empty levels that are spread over fewer than ten atoms.", "run_times": ["r²SCAN and HSE06 on the channel's crystal in our DFT code (8 atoms): 44 s on 16 vCPUs (Intel Xeon).", "melt, quench and vibrations of the glass with PET-MAD, 6 runs (105 atoms): 2,193 to 2,435 s each on 4 vCPUs (AMD EPYC).", "r²SCAN relaxation of the glass in our DFT code, 6 runs (105 atoms): 224 to 977 s each on 16 vCPUs (AMD EPYC, Intel Xeon).", "levels of the glass in our DFT code, once with HSE06 and twice with dielectric-dependent PBE0, 6 runs (105 atoms): 405 to 776 s each on 16 vCPUs (AMD EPYC, Intel Xeon).", "melt and quench of the insulator on the channel with PET-MAD, 10 runs (224 atoms): 587 to 1,553 s each on 16 vCPUs (AMD EPYC, Intel Xeon).", "r²SCAN relaxation of the stack in our DFT code, 10 runs (224 atoms): 301 to 826 s each on 16 vCPUs (AMD EPYC, Intel Xeon)."]}